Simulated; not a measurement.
{"formula": "YScO3", "space_group": "R-3", "property": "orbital make-up of the electronic states", "method": {"name": "r²SCAN, with Löwdin's projections of the states", "program": "our DFT code", "known_error": "In our tests on 61 crystals, our DFT code and VASP agreed within 0.05 eV on a centre and 1 point on a share nine times in ten, but another choice of orbitals often changes a share by 10 to 60% of itself, and typically moves a centre by 0.1 eV, or by 0.3 for an early metal's d and 0.7 for a metal's p."}, "notes": ["Our DFT code projects the states on free atoms' orbitals, made orthogonal by Löwdin's method, and our own script averages over energy, so counts and shares are approximate.", "A shell's centre is the mean energy of the middle 80% of its filled states, over all its element's atoms, and its marks are the means around their 10% and 90% points. Its count includes its share of the bonds, so a formally empty shell has one too.", "What a shell has below the lowest energy that is counted, as in the 2s bands of N, O and F, is left out, so its count can be short.", "Energies are from the valence-band top, and states are counted down to −12 eV. A shell may have gaps between its marks, so its centre is a mean and needn't be a level. Weight in a distant band can pull a mark far out, and the centre too.", "The shares of the highest filled and the lowest empty state are means over any states that are degenerate with them. Those within 0.3 eV can differ, since a flatter band nearby can outweigh that state.", "The rest of the states lies in shells that aren't named, such as most elements' outer s, or in no orbital, as between the atoms. Most metals' empty p shells aren't projected on, so their neighbours' counts and shares take in part of that weight.", "The d shells of Y and Sc are wide enough to take in part of the neighbours' states, so their weight in the filled states can be too high.", "The remaining notes are on the crystal's structure and ground state.", "The gap in r²SCAN is typically 20 to 30% too narrow, by our tests."], "caution": "The crystal's structure or ground state is in some doubt; see the notes after the results.", "values": {"filled_shells": {"Y 4d": {"electrons_per_atom": 1.2, "centre_eV": -2.03, "lower_mark_eV": -2.9, "upper_mark_eV": -0.8}, "Sc 3d": {"electrons_per_atom": 1.2, "centre_eV": -1.94, "lower_mark_eV": -2.9, "upper_mark_eV": -0.8}, "O 2p": {"electrons_per_atom": 5.0, "centre_eV": -1.4, "lower_mark_eV": -2.7, "upper_mark_eV": -0.2}}, "shares_within_0.3_eV_of_the_valence_band_top_percent": {"O 2p": 94, "Sc 3d": 2, "Y 4d": 2, "the rest": 3}, "shares_within_0.3_eV_of_the_conduction_band_bottom_percent": {"Sc 3d": 56, "Y 4d": 35, "O 2p": 6, "the rest": 4}, "shares_of_the_highest_filled_state_percent": {"O 2p": 95, "Y 4d": 2, "Sc 3d": 1, "the rest": 3}, "shares_of_the_lowest_empty_state_percent": {"Sc 3d": 54, "Y 4d": 40, "O 2p": 4, "the rest": 2}}, "structure": {"cell": {"a": 5.542, "c": 14.709}, "sites": [["Y", "6c", 0, 0, 0.1376], ["Sc", "6c", 0, 0, 0.3521], ["O", "18f", 0.0211, 0.3056, 0.253]], "relaxed_in": "r²SCAN", "starting_structure": "a calculated one from the Open Quantum Materials Database"}, "ground_state": {"method": "r²SCAN", "program": "our DFT code", "energy_above_hull_meV_per_atom": 61, "magnetic_order": "none"}, "notes_on_the_results": {"notes": ["The remaining notes are on the crystal's structure and ground state.", "Another structure of this formula, one from the Materials Project in space group Pnma, lies 46 meV per atom below the crystal."]}, "run_times": {"this_property": ["Our DFT code, r²SCAN single point with density of states (10 atoms, 6×6×6 k-mesh, 12×12×12 k-mesh for the density of states): 10 s on 16 vCPUs (AMD EPYC)."]}}